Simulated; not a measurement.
{"formula": "ZrVCr", "space_group": "Imma", "property": "relaxed structure and formation energy", "method": {"name": "r²SCAN", "program": "dft", "known_error": "On magnetic metals in our tests, it missed measured formation enthalpies by 0.08 eV per atom and volumes by 2% on average. Its competing phases and elements may have used any of our builds. Put on one zero, their energies agreed within 0.13 meV per atom in nine of ten, but about one magnetic run in fifty ended in another state."}, "notes": ["A learned potential took the relaxation's first steps, and DFT finished it. No distortion of lower symmetry was looked for, except any that an order of spins or orbitals brings, so the crystal may be unstable against one.", "The hull is built from a list of measured and predicted phases of these elements, in the same method. Most of those were relaxed by a learned potential and then loosely by DFT, which in a few left the potential's cell as it was.", "In our tests the cohesive energies of 22 transition metals missed by 0.4 eV per atom on average, and a compound carries its elements' errors in proportion.", "The states at the Fermi level are averaged over about 0.1 eV.", "The formation energy is relative to ω-Zr (lower in r²SCAN than its usual form), bcc V and antiferromagnetic bcc Cr.", "Our list of phases has no other structure of this formula, so none was compared.", "The relaxed crystal is itself among the listed phases, one from the Materials Project.", "r²SCAN puts the magnetic metals Cr, Fe and Co too low in energy beside many of their compounds, so one that has been made can seem unstable, most of all where that element is among its competing phases. In our tests, the formation energies of CoSb, Co₂P, Zr₂Co, HfCo₂, FeGe, FeSi and Cr₃Si lay about 0.1 to 0.2 eV per atom above measured ones, but those of Pt's alloys with Cr or Fe (CrPt₃, FePt, FePt₃ and Fe₃Pt) lay about as far below.", "r²SCAN can give a metal moments that are too large, or that the real one lacks, and can choose the wrong order."], "caution": "Some of these results are doubtful; see the notes after them.", "structure": {"cell": {"a": 5.102, "b": 5.178, "c": 7.487}, "sites": [["Zr", "4e", 0, 0.25, 0.6259], ["V", "4a", 0, 0, 0], ["Cr", "4c", 0.25, 0.25, 0.25]], "relaxed_in": "r²SCAN", "before_relaxation": {"source": "a calculated one from the Alexandria database", "space_group": "Imma", "cell": {"a": 5.002, "b": 5.265, "c": 7.232}, "sites": [["Zr", "4e", 0, 0.25, 0.6229], ["V", "4a", 0, 0, 0], ["Cr", "4c", 0.25, 0.25, 0.25]]}}, "values": {"formation_energy_eV_per_atom": 0.066, "energy_above_hull_meV_per_atom": 66, "cohesive_energy_eV_per_atom": 4.55, "band_gap_eV": 0.0, "states_at_fermi_level_per_eV_per_atom": 1.21, "unenhanced_sommerfeld_coefficient_mJ_per_K2_per_mol_of_atoms": 2.86, "density_g_per_cm3": 6.52, "volume_Å3_per_atom": 16.48, "magnetic_order": "antiferromagnetic", "kind_of_order_is_decided_in_this_method": true, "net_moment_μB_per_formula_unit": 0.0, "dimensions_of_bonding": 3, "is_polar": false, "nearest_neighbours_Å": {"Cr–Cr": 2.55, "V–V": 2.59, "Zr–V": 3.01}, "neighbours": {"Zr": "6 V (4 at 3.01 and 2 at 3.09 Å), 6 Cr (4 at 3.03 and 2 at 3.09 Å) and 4 Zr (2 at 3.16 and 2 at 3.20 Å)", "V": "2 V at 2.59 Å, 4 Cr at 2.61 Å and 6 Zr (4 at 3.01 and 2 at 3.09 Å) [icosahedron]", "Cr": "2 Cr at 2.55 Å, 4 V at 2.61 Å and 6 Zr (4 at 3.03 and 2 at 3.09 Å) [icosahedron]"}, "lowest_mixture_of_other_formulas": [{"formula": "Cr", "share_of_atoms": 0.333}, {"formula": "V", "share_of_atoms": 0.333}, {"formula": "Zr", "share_of_atoms": 0.333}], "energy_above_that_mixture_meV_per_atom": 66}, "notes_on_the_results": {"notes": ["In its magnetic order, a distortion strains the crystal by up to 0.2%, which is averaged out in the structure that is given."]}, "run_times": {"relaxation_and_ground_state": ["The learned potential PET-OMat, first guess at the structure, which DFT may not use (6 atoms): 9 s on 4 vCPUs (AMD EPYC).", "r²SCAN single point, 2 runs (6 atoms, spin-polarised): 23 s (5×5×5 k-mesh) and 58 s (480 k-points, light settings) on 4 vCPUs (AMD EPYC).", "r²SCAN single point, 2 runs (12 atoms, 240 k-points, spin-polarised, light settings): 27 s to 3.0 min each on 16 vCPUs (AMD EPYC).", "r²SCAN relaxation, 8 runs (spin-polarised): from 10 s (6 atoms, 384 k-points, 4 steps) to 70 s (12 atoms, 200 k-points, 18 steps) on 16 vCPUs (AMD EPYC), summing to 3.8 min.", "r²SCAN relaxation, 2 runs (6 atoms): 17 s (432 k-points, 5 steps) and 30 s (384 k-points, 8 steps) on 4 vCPUs (AMD EPYC).", "r²SCAN single point, 7 runs (6 atoms, light settings): from 11 s (8×8×8 k-mesh) to 33 s (480 k-points, spin-polarised) on 4 vCPUs (AMD EPYC), summing to 2.2 min.", "r²SCAN single point, 13 runs (spin-polarised): from 10 s (6 atoms, 8×8×8 k-mesh, light settings) to 51 s (12 atoms, 256 k-points, light settings) on 16 vCPUs (AMD EPYC), summing to 4.5 min.", "r²SCAN single point with band energies, 2 runs (6 atoms, 10×10×10 k-mesh, spin-polarised): 50 s (bands at 510 k-points) and 51 s (bands at 511 k-points) on 16 vCPUs (AMD EPYC).", "Together these used 3.9 vCPU-hours."]}}